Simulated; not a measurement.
{"formula": "HfZr2NiCu2In3", "space_group": "Amm2", "property": "electric field gradients and quadrupole couplings", "method": {"name": "r²SCAN", "program": "our DFT code", "known_error": "In our tests on 74 crystals, 83 quadrupole couplings of various elements lay typically 10% from the measured ones, and within 25% four times in five, though small ones can be far off."}, "notes": ["The gradients are for atoms at rest. Vzz is the tensor's principal value of largest size. A coupling is the size of eQVzz/h, for the isotope's tabulated quadrupole moment Q (Stone, IAEA, INDC(NDS)-0833, 2021). A site's number counts its element's sites in the structure's order.", "Spin–orbit coupling is left out, which can move the gradients at and beside Hf and In. In our tests it moved some heavy elements' by next to nothing, and Bi's in Bi₂Se₃ by over half.", "The gradient at Ni is less sure than the known error says. In our repeats of gradients over 0.3 × 10²¹ V/m² that passed our other checks, our DFT code's and VASP's sizes differed by over a quarter at 17 of 48 sites of Ni and 12 of 44 of Ir, against 4% of all others."], "caution": "Some of these results are doubtful; see the notes after them.", "structure": {"cell": {"a": 4.01, "b": 11.8, "c": 6.864}, "sites": [["Hf", "2a", 0, 0, 0], ["Zr", "4d", 0, 0.2043, 0.3882], ["Ni", "2a", 0, 0, 0.5978], ["Cu", "4e", 0.5, 0.1646, 0.0912], ["In", "2b", 0.5, 0, 0.3393], ["In", "4e", 0.5, 0.1282, 0.7192]], "relaxed_in": "r²SCAN", "starting_structure": "a calculated one from the Open Quantum Materials Database"}, "values": {"sites": {"Hf": {"Vzz_1e21_V_per_m2": -15.4, "asymmetry": 0.2, "isotope": "177Hf", "quadrupole_coupling_size_MHz": 1254, "highest_NQR_line_MHz": 268}, "Zr": {"Vzz_1e21_V_per_m2": -6.11, "asymmetry": 0.44, "isotope": "91Zr", "quadrupole_coupling_size_MHz": 26.0, "highest_NQR_line_MHz": 7.54}, "Ni": {"Vzz_1e21_V_per_m2": -2.99, "asymmetry": 0.07, "isotope": "61Ni", "quadrupole_coupling_size_MHz": 11.7, "highest_NQR_line_MHz": 5.85}, "Cu": {"Vzz_1e21_V_per_m2": -3.08, "asymmetry": 0.22, "Vzz_axis": "along a", "isotope": "63Cu", "quadrupole_coupling_size_MHz": 16.4, "highest_NQR_line_MHz": 8.25}, "In1": {"Vzz_1e21_V_per_m2": 6.14, "asymmetry": 0.3, "isotope": "115In", "quadrupole_coupling_size_MHz": 115, "highest_NQR_line_MHz": 19.0}, "In2": {"Vzz_1e21_V_per_m2": 6.02, "asymmetry": 0.04, "isotope": "115In", "quadrupole_coupling_size_MHz": 112, "highest_NQR_line_MHz": 18.7}}}, "ground_state": {"method": "r²SCAN", "program": "our DFT code", "energy_above_hull_meV_per_atom": 34, "magnetic_order": "none"}, "notes_on_the_results": {"notes": ["By Löwdin's projections, Cu's d orbitals hold 9.65 electrons, and dxy + dx²−y² − (dxz + dyz)/2 − dz² is 0.00, with z along the axis of Vzz. These counts move charge from anions to cations, so they compare only between sites with like neighbours, and to about 0.03 electron. A positive imbalance makes Vzz more positive, but uneven p orbitals, which aren't counted, often outweigh it.", "At Hf, Zr, Ni, In1 and In2, a coarser mesh of k-points may change the gradient by up to a quarter, or by 0.04 × 10²¹ V/m² where it is small."]}, "run_times": {"this_property": ["Our DFT code, r²SCAN single point with electric field gradients, 2 runs (9 atoms): 27 s (1,152 k-points) and 47 s (2,496 k-points) on 16 vCPUs (AMD EPYC).", "Our DFT code, r²SCAN single point (9 atoms, 540 k-points): 1.7 min on 4 vCPUs (Intel Xeon).", "Together these used 27 vCPU-minutes."]}}